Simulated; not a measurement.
{"formula": "Bi2InRhO6", "space_group": "P2_1/c", "property": "Bader charges", "method": {"name": "r²SCAN, with Bader's analysis of the density", "program": "our DFT code", "known_error": "In our tests on over 100 crystals, our DFT code's and VASP's mean charges of an element differed by 0.01 e in the median, and by about 0.3 e at most, in perchlorates, where our DFT code's match a calculation with all the electrons."}, "notes": ["A Bader charge is not an oxidation state: in a salt it's usually smaller, and in an alloy it also counts how the atoms share the space.", "Our own script averages the atoms' charges, and gives any maximum of the density on a bond between two like atoms of a non-metal or metalloid to those atoms.", "The values leave out spin–orbit coupling.", "The remaining notes are on the crystal's structure and ground state.", "The gap of an oxide of Zn, Cd, In or tetravalent Sn in r²SCAN is often half the real one."], "structure": {"cell": {"a": 5.552, "b": 5.931, "c": 9.597, "beta": 123.67}, "sites": [["Bi", "4e", 0.2384, 0.062, 0.7284], ["In", "2a", 0, 0, 0], ["Rh", "2d", 0.5, 0, 0.5], ["O", "4e", 0.1496, 0.0494, 0.2599], ["O", "4e", 0.2007, 0.6708, 0.024], ["O", "4e", 0.3653, 0.2222, 0.0715]], "relaxed_in": "r²SCAN", "starting_structure": "a calculated one from the Alexandria database"}, "values": {"mean_charges_e": {"Bi": 1.93, "In": 1.93, "Rh": 1.36, "O": -1.19}, "mean_basin_volumes_Å3": {"Bi": 17.5, "In": 11.8, "Rh": 11.9, "O": 12.1}}, "ground_state": {"method": "r²SCAN", "program": "our DFT code", "energy_above_hull_meV_per_atom": 45, "magnetic_order": "none"}, "run_times": {"this_property": ["Our DFT code, r²SCAN single point with Bader charges (20 atoms, 150 k-points): 13 s on 16 vCPUs (AMD EPYC)."]}}